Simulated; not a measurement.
{"formula": "TlCoCl4", "space_group": "P-1", "property": "relaxed structure and formation energy", "method": {"name": "r²SCAN+U+rVV10 (U = 2.3 eV on Co)", "program": "our DFT code", "known_error": "On oxides and halides with a U in our tests, it missed measured formation enthalpies by 0.03 eV per atom and volumes by 2% on average. Its competing phases and elements may have used any of our builds. Put on one zero, their energies agreed within 0.13 meV per atom in nine of ten, but about one magnetic run in fifty ended in another state."}, "notes": ["A learned potential took the relaxation's first steps, and DFT finished it. No distortion of lower symmetry was looked for, except any that an order of spins or orbitals brings, so the crystal may be unstable against one.", "The values with spin–orbit coupling rest on a further run, with no atom moved and the spins started along c. All the others leave it out. In our tests on six compounds, our DFT code and VASP differed by 0.01 eV per atom on average in the coupling's effect on the formation energy.", "The hull is built from a list of measured and predicted phases of these elements, in the same method. Most of those were relaxed by a learned potential and then loosely by DFT, which in a few left the potential's cell as it was.", "The energies of the metals with a U, and of O₂, F₂ and Cl₂, each have a shift that is fitted to measured formation enthalpies.", "A label such as Cl1 counts that element's sites, in the structure's order.", "The formation energy is relative to hcp Tl, Co's fitted energy and Cl₂'s fitted energy.", "Our list of phases has no other structure of this formula, so none was compared.", "Its gap is called direct or indirect in the zone of the magnetic cell, which is twice as large as the crystal's primitive cell and folds its bands.", "In our tests on five chlorides and bromides, the gap in r²SCAN with a U was up to 1.5 eV too narrow.", "r²SCAN+U+rVV10 can choose the wrong magnetic order, or give one to a crystal that really has none.", "With a U, an order of the d orbitals can distort a crystal far more than it really does."], "caution": "Some of these results are doubtful; see the notes after them.", "values": {"formation_energy_eV_per_atom": -0.86, "energy_above_hull_meV_per_atom": 160, "band_gap_eV": 0.94, "gap_is_direct": false, "least_direct_gap_eV": 0.96, "density_g_per_cm3": 4.04, "volume_Å3_per_atom": 27.76, "magnetic_order": "antiferromagnetic", "kind_of_order_is_decided_in_this_method": true, "net_moment_μB_per_formula_unit": 0.0, "formation_energy_with_spin_orbit_eV_per_atom": -0.828, "band_gap_with_spin_orbit_eV": 0.92, "dimensions_of_bonding": 3, "is_polar": false, "nearest_neighbours_Å": {"Co–Cl": 2.18, "Tl–Cl": 3.16}, "neighbours": {"Tl": "8 Cl at 3.16 to 3.30 Å", "Co": "4 Cl (3 at 2.18 and 1 at 2.19 Å) [CoCl₄ tetrahedron, angles 104 to 114°]", "Cl1": "1 Co at 2.18 Å and 2 Tl at 3.19 and 3.23 Å", "Cl2": "1 Co at 2.18 Å and 2 Tl at 3.16 and 3.29 Å", "Cl3": "1 Co at 2.18 Å and 2 Tl at 3.23 and 3.26 Å", "Cl4": "1 Co at 2.19 Å and 2 Tl at 3.23 and 3.30 Å"}, "lowest_mixture_of_other_formulas": [{"formula": "CoCl2", "space_group": "R-3m", "share_of_atoms": 0.5, "formation_energy_eV_per_atom": -1.06, "structure_is_from": "the Materials Project"}, {"formula": "Tl2Cl3", "space_group": "Pnma", "share_of_atoms": 0.278, "formation_energy_eV_per_atom": -1.08, "structure_is_from": "the Materials Project"}, {"formula": "TlCl3", "space_group": "C2/m", "share_of_atoms": 0.222, "formation_energy_eV_per_atom": -0.855, "structure_is_from": "the Materials Project"}], "energy_above_that_mixture_meV_per_atom": 160}, "structure": {"cell": {"a": 6.583, "b": 7.002, "c": 7.815, "alpha": 92.43, "beta": 108.18, "gamma": 101.63}, "sites": [["Tl", "2i", 0.0313, 0.2528, 0.2513], ["Co", "2i", 0.4123, 0.2452, 0.7629], ["Cl", "2i", 0.2308, 0.6716, 0.1547], ["Cl", "2i", 0.2761, 0.9917, 0.5577], ["Cl", "2i", 0.2928, 0.1519, 0.9837], ["Cl", "2i", 0.2962, 0.4971, 0.6447]], "relaxed_in": "r²SCAN+U+rVV10 (U = 2.3 eV on Co)", "before_relaxation": {"source": "a calculated one from the Alexandria database", "space_group": "C2/c", "cell": {"a": 7.22, "b": 15.93, "c": 7.493, "beta": 111.27}, "sites": [["Tl", "4e", 0, 0.1347, 0.25], ["Co", "4e", 0, 0.3868, 0.25], ["Cl", "8f", 0.0133, 0.3063, 0.4916], ["Cl", "8f", 0.2306, 0.038, 0.6583]]}}, "notes_on_the_results": {"notes": ["The crystal's relaxation began in space group C2/c with 12 atoms in the primitive cell, and didn't keep that symmetry.", "Through its 8 Cl, Tl shares edges with 4 Tl and 2 Co, and corners with 4 Co. Through its 4 Cl, Co shares edges with 2 Tl, and corners with 4 Tl.", "Occupations of the d shells' natural orbitals, out of 1 for each spin, with U = 2.3 eV on Co: Co, majority 1.00 × 5 and minority 1.00, 0.36, 0.32, 0.28, 0.18.", "The electrons with a U may settle in several states, and this is the lowest that a search found in this cell. The orbitals with a U have less symmetry than the starting structure, and the atoms were free to follow."]}, "run_times": {"relaxation_and_ground_state": ["The learned potential PET-OMat, first guess at the structure, which DFT may not use (12 atoms): 15 s on 4 vCPUs (AMD EPYC).", "Our DFT code, r²SCAN+U+rVV10 single point, 54 runs (spin-polarised): from 10 s (24 atoms, 12 k-points, light settings) to 50 s (24 atoms, 32 k-points, light settings) on 16 vCPUs (Intel Xeon), summing to 16 min.", "Our DFT code, r²SCAN+U+rVV10 single point, 9 runs (12 atoms): from 12 s (3×3×3 k-mesh, light settings) to 36 s (36 k-points, spin-polarised) on 4 vCPUs (Intel Xeon), summing to 3.4 min.", "Our DFT code, r²SCAN+U+rVV10 search for the lowest filling of the orbitals, 3 runs (spin-polarised, light settings): from 1.9 min (24 atoms, 4 k-points) to 10 min (12 atoms, 12 k-points) on 4 vCPUs (Intel Xeon), summing to 21 min.", "Our DFT code, r²SCAN+U+rVV10 relaxation, 12 runs (spin-polarised): from 12 s (12 atoms, 36 k-points, 2 steps) to 6.4 min (24 atoms, 80 k-points, 13 steps) on 16 vCPUs (Intel Xeon), summing to 23 min.", "Our DFT code, r²SCAN+U+rVV10 single point with band energies, 4 runs (24 atoms, spin-polarised): from 41 s (24 k-points, bands at 17 k-points) to 3.3 min (80 k-points, bands at 130 k-points) on 16 vCPUs (Intel Xeon), summing to 7.2 min.", "Our DFT code, r²SCAN+U+rVV10+SOC single point with band energies (24 atoms, 24 k-points, bands at 17 k-points): 76 s on 16 vCPUs (Intel Xeon).", "Together these used 14 vCPU-hours."]}}